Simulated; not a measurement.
{"formula": "SiS2", "space_group": "P2_1/c", "property": "point defect", "of": {"defect": "S vacancy", "site": ["S", "4e", 0.4054, 0.1372, 0.5843]}, "method": {"name": "HSE06 supercell at one k-point, with the atoms held where r²SCAN left them after a search in PBEsol, and corrected for its size", "program": "VASP 6.6.1, with our DFT code for the band gap and the permittivities, and pydefect 0.10.1 for the correction", "known_error": "Seven anion vacancies' levels were 0.5 eV from measured ones on average."}, "notes": ["The remaining notes are on the crystal's structure and ground state.", "The gap in r²SCAN is typically 20 to 30% too narrow, by our tests."], "caution": "Some of these results are doubtful; see the notes after them.", "structure": {"cell": {"a": 7.39, "b": 7.52, "c": 15.081, "beta": 101.89}, "sites": [["Si", "4e", 0.0591, 0.1406, 0.3365], ["Si", "4e", 0.1966, 0.1294, 0.6645], ["Si", "4e", 0.3653, 0.1295, 0.0009], ["S", "4e", 0.0863, 0.611, 0.9036], ["S", "4e", 0.0894, 0.1276, 0.921], ["S", "4e", 0.2242, 0.6228, 0.2308], ["S", "4e", 0.2554, 0.1409, 0.2495], ["S", "4e", 0.4054, 0.1372, 0.5843], ["S", "4e", 0.4143, 0.6184, 0.5713]], "relaxed_in": "r²SCAN", "starting_structure": "a calculated one from the Materials Project"}, "values": {"host_band_gap_eV": 3.86, "stable_charges": [2, 0, -1, -2], "transition_levels": [{"charges": "+2/0", "above_valence_band_eV": 0.85, "below_conduction_band_eV": 3.01}, {"charges": "0/-1", "above_valence_band_eV": 3.52, "below_conduction_band_eV": 0.34}, {"charges": "-1/-2", "above_valence_band_eV": 3.85, "below_conduction_band_eV": 0.01}]}, "ground_state": {"method": "r²SCAN", "program": "our DFT code", "energy_above_hull_meV_per_atom": 18, "magnetic_order": "none"}, "notes_on_the_results": {"notes": ["Charges from +2 to −2 were calculated, in a supercell of 72 atoms whose images lie 10.5 Å apart. There, at one mean-value k-point, away from Γ, VASP relaxed 15 defect structures with PBEsol, and then, with r²SCAN, the best at each charge that the defect held. A relaxation stops, often at its first step in the second functional, once it is predicted to gain under 4 meV more in the first or 8 meV in the second, and that gain is counted. One that runs out of steps may have up to 50 meV left. The size correction (after Kumagai and Oba) uses a static permittivity of 5.5 to 6.4 by axis. Of three sites it is on the one that is lowest at a charge of +2, by 0.29 and 0.85 eV in PBEsol. Its other charges were started only there, and on another site its levels may differ. Of the six sites that S has, only three were calculated.", "VASP then ran HSE06 on five of the defect's structures and on the perfect cell, with the atoms held. Those are the states that were stable in r²SCAN or might become so, and the hybrid hasn't tested any other charge. The valence-band top is the perfect cell's highest level, moved by r²SCAN's step from its k-point to the true top, and the gap of 3.9 eV is HSE06's by our DFT code.", "As the Fermi level rises through the gap, the defect's charge goes from +2 to 0, then −1, then −2. (+2/0) lies 0.85 eV above the valence-band top and 3.01 eV below the conduction-band bottom. It takes more than one electron at once (negative U), and there the charge +1 lies 0.79 eV higher. (0/−1) lies 3.52 eV above the valence-band top and 0.34 eV below the conduction-band bottom. (−1/−2) lies 3.85 eV above the valence-band top and 0.01 eV below the conduction-band bottom.", "Counting from the valence-band top, the study from r²SCAN's energies, in the same gap, has (+2/0) at 0.87 eV; (0/−1) at 3.41 eV; (−1/−2) at 3.83 eV.", "At a charge of +2, its 2 nearest Si (at first 2.15 Å away) move about 0.85 Å outwards. At a charge of 0, its 2 nearest Si (at first 2.15 Å away) move about 0.2 Å inwards. At a charge of −1, with one unpaired electron and 76% of the atoms' spin on two Si and one S, its 2 nearest Si (at first 2.15 Å away) move by 0.1 to 0.4 Å inwards. At a charge of −2, its 2 nearest Si (at first 2.15 Å away) move by 0.2 to 0.6 Å inwards.", "That near the conduction-band bottom, and at so high a charge, (−1/−2) may not lie in the gap at all, given the error of the correction for the cell's size.", "HSE06 often makes so wide a gap too narrow, by a few tenths of an eV or, in the widest, by over 2 eV, so levels may lie further from one edge or both than is given, and one just inside the true gap may be missed.", "The remaining notes are on the crystal's structure and ground state.", "The crystal lies 18 meV per atom above another structure of this formula, one built by analogy with a form of GeS₂, in space group P2_1/c too, whose strongest bonds, judged by their lengths, form layers.", "Another structure of this formula, a measured one (COD 1010272) in space group Ibam, whose strongest bonds, judged by their lengths, form chains, lies 16 meV per atom below the crystal."]}, "run_times": {"this_property": ["Our DFT code, r²SCAN single point (36 atoms, 12 k-points): 10 s on 4 vCPUs (AMD EPYC).", "Our DFT code, HSE06 single point with band energies (36 atoms, 9 k-points, bands at 1 k-point): 1.7 min on 32 vCPUs (AMD EPYC).", "Our DFT code, r²SCAN single point with band energies (36 atoms, 24 k-points, bands at 4 k-points): 14 s on 16 vCPUs (AMD EPYC).", "Our DFT code, r²SCAN DFPT Γ-point phonons, permittivity and Born charges with their ground state (36 atoms, 12 k-points, further k-points of its own for the field's response): 2.0 min on 16 vCPUs (AMD EPYC).", "pydefect, finite-size charge corrections, 20 runs: 2 to 4 s each on 4 vCPUs (AMD EPYC), summing to 49 s.", "Its runs, timed or not, include those on the perfect crystal, and the semilocal search for the defect's structures."]}}